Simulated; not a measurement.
{"series": "Ions by the loss of Cl from AlCl2L (L neutral), in the gas", "what_changes": "the ligand L", "about": "These values are gathered from the members' own records, and the series may have further members that aren't given here. A pair of members is compared in the methods that have both. The methods disagree on it if two put it in opposite orders, each by more than any stated margin, and it's otherwise too close to tell if one is within that margin. Signs are counted likewise. A percentage is null where the mean size is within the margin. Agreement between methods doesn't show that they're right.", "quantities": [{"quantity": "the threshold at 0 K of dissociative attachment, with the electron on what is lost, in eV"}, {"quantity": "the threshold at 0 K of dissociative ionisation, in eV", "methods_and_checks": ["A threshold is the least energy that an electron has to bring for the parts at rest, with no barrier or resonance calculated, and a negative one means that the step gives out energy. Single points in PySCF, in a triple-zeta basis with diffuse functions (quadruple zeta for CCSD(T)), on ωB97X-D3(BJ) structures, with a shared spin–orbit shift and, unless the value is vertical, zero-point energy. A member may never have been made. Each ion has the lowest form that any start reached. Other isomers weren't searched for, and may lie lower. The check that follows covers only the members that are marked as within it. On 16 measured thresholds of dissociative ionisation (of halomethanes, three hydrides and three carbonyls), ωB97M-V is off by a mean of 0.25 eV (2.1%), which passes the limit of 3% that was set beforehand, as do its trends."], "members": [{"member": "e⁻ + AlCl2(PH3) → AlCl(PH3)⁺ + Cl + 2 e⁻ (L = PH3, phosphine)", "ωB97M-V": 10.95, "PBE0-D3(BJ)": 10.98, "r²SCAN-D4": 11.07, "B2GP-PLYP-D3(BJ)": 10.89, "CCSD(T)": 11.01}, {"member": "e⁻ + AlCl2(AsH3) → AlCl(AsH3)⁺ + Cl + 2 e⁻ (L = AsH3, arsine)", "ωB97M-V": 10.96, "PBE0-D3(BJ)": 11.0, "r²SCAN-D4": 11.09, "B2GP-PLYP-D3(BJ)": 10.91, "CCSD(T)": 11.02}, {"member": "e⁻ + AlCl2(NH3) → AlCl(NH3)⁺ + Cl + 2 e⁻ (L = NH3, ammine)", "ωB97M-V": 10.88, "PBE0-D3(BJ)": 10.93, "r²SCAN-D4": 11.0, "B2GP-PLYP-D3(BJ)": 10.86, "CCSD(T)": 10.97}, {"member": "e⁻ + AlCl2(NMe3) → AlCl(NMe3)⁺ + Cl + 2 e⁻ (L = NMe3, trimethylamine)", "ωB97M-V": 10.58, "PBE0-D3(BJ)": 10.61, "r²SCAN-D4": 10.69, "B2GP-PLYP-D3(BJ)": 10.54, "CCSD(T)": 10.66}, {"member": "e⁻ + AlCl2(OH2) → AlCl(OH2)⁺ + Cl + 2 e⁻ (L = OH2, aqua)", "ωB97M-V": 11.03, "PBE0-D3(BJ)": 11.09, "r²SCAN-D4": 11.15, "B2GP-PLYP-D3(BJ)": 10.98, "CCSD(T)": 11.09}], "agreement": {"margin": 0.05, "all methods": {"on_each_member's_sign": {"agree": 5, "disagree": 0}, "on_each_pair's_order": {"agree": 7, "disagree": 0, "too_close_to_tell": 3}}, "PBE0-D3(BJ) against ωB97M-V": {"on_each_member's_sign": {"agree": 5, "disagree": 0}, "on_each_pair's_order": {"agree": 8, "disagree": 0, "too_close_to_tell": 2}, "mean_difference": 0.042, "mean_absolute_difference_as_percent_of_the_mean_size": 0.4, "mean_absolute_difference_in_changes_between_members_as_percent_of_their_mean_size": 8.2}, "r²SCAN-D4 against ωB97M-V": {"on_each_member's_sign": {"agree": 5, "disagree": 0}, "on_each_pair's_order": {"agree": 9, "disagree": 0, "too_close_to_tell": 1}, "mean_difference": 0.12, "mean_absolute_difference_as_percent_of_the_mean_size": 1.1, "mean_absolute_difference_in_changes_between_members_as_percent_of_their_mean_size": 4.1}, "B2GP-PLYP-D3(BJ) against ωB97M-V": {"on_each_member's_sign": {"agree": 5, "disagree": 0}, "on_each_pair's_order": {"agree": 7, "disagree": 0, "too_close_to_tell": 3}, "mean_difference": -0.044, "mean_absolute_difference_as_percent_of_the_mean_size": 0.4, "mean_absolute_difference_in_changes_between_members_as_percent_of_their_mean_size": 9.2}, "CCSD(T) against ωB97M-V": {"on_each_member's_sign": {"agree": 5, "disagree": 0}, "on_each_pair's_order": {"agree": 7, "disagree": 0, "too_close_to_tell": 3}, "mean_difference": 0.07, "mean_absolute_difference_as_percent_of_the_mean_size": 0.6, "mean_absolute_difference_in_changes_between_members_as_percent_of_their_mean_size": 8.2}}}, {"quantity": "the threshold at 0 K of dissociative attachment, with the electron on what remains, in eV"}]}